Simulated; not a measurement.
{"formula": "CaPdPb", "space_group": "Pnma", "property": "electric field gradients and quadrupole couplings", "method": {"name": "r²SCAN", "program": "our DFT code", "known_error": "In our tests on 74 crystals, 83 quadrupole couplings of various elements lay typically 10% from the measured ones, and within 25% four times in five, though small ones can be far off."}, "notes": ["The gradients are for atoms at rest. Vzz is the tensor's principal value of largest size. A coupling is the size of eQVzz/h, for the isotope's tabulated quadrupole moment Q (Stone, IAEA, INDC(NDS)-0833, 2021).", "Spin–orbit coupling is left out, which can move the gradients at and beside Pb. In our tests it moved some heavy elements' by next to nothing, and Bi's in Bi₂Se₃ by over half.", "The gradient at Pd is what is left of large parts that cancel. In our repeats of gradients over 0.3 × 10²¹ V/m² that passed our other checks, our DFT code's and VASP's sizes differed by over a quarter at 3 of 36 sites of Pd and 12 of 55 of Pt.", "We haven't compared a gradient at Pb with measurement, so the known error doesn't cover it."], "caution": "Some of these results are doubtful; see the notes after them.", "structure": {"cell": {"a": 7.367, "b": 4.729, "c": 8.198}, "sites": [["Ca", "4c", 0.018, 0.25, 0.195], ["Pd", "4c", 0.2858, 0.25, 0.9015], ["Pb", "4c", 0.1774, 0.25, 0.5777]], "relaxed_in": "r²SCAN", "starting_structure": "a calculated one from the Materials Project"}, "values": {"sites": {"Ca": {"Vzz_1e21_V_per_m2": 0.58, "asymmetry": 0.37, "Vzz_axis": "at 22° to its shortest bond (to Pd)", "isotope": "43Ca", "quadrupole_coupling_size_MHz": 0.57, "highest_NQR_line_MHz": 0.12}, "Pd": {"Vzz_1e21_V_per_m2": 6.81, "asymmetry": 0.28, "isotope": "105Pd", "quadrupole_coupling_size_MHz": 109, "highest_NQR_line_MHz": 32.1}, "Pb": {"Vzz_1e21_V_per_m2": 32.6, "asymmetry": 0.3}}}, "ground_state": {"method": "r²SCAN", "program": "our DFT code", "energy_above_hull_meV_per_atom": 0, "magnetic_order": "none"}, "notes_on_the_results": {"notes": ["At Pd and Pb, a coarser mesh of k-points may change the gradient by up to a quarter, or by 0.04 × 10²¹ V/m² where it is small."]}, "run_times": {"this_property": ["Our DFT code, r²SCAN single point with electric field gradients, 2 runs (12 atoms): 11 s (320 k-points) and 17 s (672 k-points) on 16 vCPUs (AMD EPYC)."]}}